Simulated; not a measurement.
{"formula": "Bi2FeInO6", "space_group": "R3", "property": "magnetocrystalline anisotropy and orbital moments", "method": {"name": "r²SCAN with spin–orbit coupling, in the projected form, by second variation", "program": "dft", "known_error": "On insulators with first-row d³ or high-spin d⁵ ions in our tests, it missed the measured anisotropy by up to 0.35 meV per magnetic atom. On eight of those in the DFT code, second variation missed by up to 0.13 meV, which was half of that crystal's measured value, and gave the wrong sign for one with a tiny anisotropy. r²SCAN has no unique form for spins that can tilt. On 60 random magnets with small cells, in the DFT code but with older PAW data and coarser k-meshes, the spin–orbit part in its multicollinear form, which we trust less, differed from the projected form's by a median of 21%, and had the other sign for 6. In the projected form, second variation came within 10% of self-consistent runs for 56 of the 58 of those that had both."}, "notes": ["With so heavy an element, second variation can be a third off a self-consistent result.", "The anisotropy is for 0 K, and includes the dipolar energy. We haven't tested the orbital moments against measurements.", "An element's sites are numbered as they come in the structure.", "The remaining notes are on the crystal's structure and ground state.", "In our tests on oxides, the gap in r²SCAN with a U missed measured ones by 0.5 eV on average, and was about as often too wide as too narrow.", "r²SCAN+U can choose the wrong magnetic order, or give one to a crystal that really has none."], "structure": {"cell": {"a": 5.732, "c": 14.276}, "sites": [["Bi", "3a", 0, 0, 0], ["Bi", "3a", 0, 0, 0.4986], ["Fe", "3a", 0, 0, 0.2174], ["In", "3a", 0, 0, 0.7186], ["O", "9b", 0.0976, 0.3484, 0.2776], ["O", "9b", 0.0997, 0.7285, 0.7812]], "relaxed_in": "r²SCAN+U (U = 2.5 eV on Fe)", "starting_structure": "a calculated one from the Alexandria database"}, "values": {"anisotropy_constant_MJ_per_m3": 0.12, "anisotropy_energy_meV_per_magnetic_atom": 0.1, "easy_axis": "[0.16 0.29 1]", "hard_axis": "[1 0.54 −0.02]", "direction_is_clear_of_the_known_error": false, "orbital_moments_μB": {"spins along [0.16 0.29 1]": {"Fe": 0.017}, "spins along [−0.05 1 −0.03]": {"Fe": 0.016}}}, "ground_state": {"method": "r²SCAN+U", "program": "dft", "energy_above_hull_meV_per_atom": 38, "magnetic_order": "antiferromagnetic"}, "notes_on_the_results": {"notes": ["In the calculated order, spins are opposed in 2/3 of the Fe–Fe pairs at 5.73 Å and in 2/3 at 5.80 Å. The real crystal's pattern can be another.", "Spin–orbit coupling is added to the collinear state by second variation. In r²SCAN the spin moments within atomic spheres are Fe ±3.87, O1 ±0.13, O2 ±0.06 μB. This calculation leaves out the U, so its moments and gap differ from the ground state's. Without spin–orbit coupling, and on a rough k-mesh, the gap is about 1.9 eV.", "The easiest direction comes out as [0.16 0.29 1]. Spins along [−0.05 1 −0.03] cost 0.104 meV per magnetic atom more, and along [1 0.54 −0.02], the hardest, 0.197. The barrier between the first two is K = 0.123 MJ/m³. In our tests on insulators semilocal functionals have missed by as much as this K, so which direction is easiest is in some doubt. The order has less symmetry than the crystal, and this is for the domain whose spins are reversed by the shortest step along [110] and kept by that along b.", "In meV per magnetic atom, the energy along [−0.05 1 −0.03] less that along [0.16 0.29 1] is made of +0.119 from spin–orbit coupling in second variation and −0.015 from the dipolar fields between the atoms (without a sample's shape). Half the change in each element's spin–orbit energy is Bi +0.042, Fe +0.076, In −0.010, O +0.011. That splits what two elements cause together equally between them, and would add up to the first part if second order were exact.", "Orbital moments are means over a site's atoms, projected on orthogonalised (Löwdin) atomic orbitals, in second variation, and positive where parallel to the atom's spin.", "The dipolar part is summed over the spin density of the run without spin–orbit coupling. It leaves out each atom's field on itself, taking an atom to be all the points that lie nearest to it. With touching spheres as the atoms, it would be −0.011 meV per magnetic atom, in place of −0.015.", "In its projected form, r²SCAN sees the spin density only along the direction that is being tested, so a tilt of the spins away from that direction has no exchange field.", "The finest k-mesh has 256 points, with a smearing of 0.05 eV. The directions are compared by their free energies at that smearing. The PAW data and the cutoff, of 594 eV, are the defaults of the DFT code."]}, "run_times": {"this_property": ["r²SCAN single point (20 atoms, 32 k-points, spin-polarised): 36 s on 4 vCPUs (Intel Xeon).", "NumPy and SciPy, dipolar sum over the spin density: 15 s on 4 vCPUs (Intel Xeon).", "r²SCAN single point with force-theorem magnetic anisotropy, continued from the converged state, 2 runs (20 atoms, 32 k-points, spin-polarised): 2.4 min and 9.6 min (256-point k-mesh for the non-self-consistent bands) on 4 vCPUs (Intel Xeon).", "Together these used 51 vCPU-minutes."]}}